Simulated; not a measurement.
{"formula": "VCr2Si", "space_group": "P4_2/mmc", "property": "electric field gradients and quadrupole couplings", "method": {"name": "r²SCAN", "program": "dft", "known_error": "In our tests on 74 crystals, none a known magnet or with a U, 83 quadrupole couplings lay typically 10% from the measured ones, but small ones can be far off, and in four salts with nearly degenerate d orbitals Fe's Mössbauer splittings were mostly 1.6 to 3 times too large."}, "notes": ["The gradients are for atoms at rest. Vzz is the tensor's principal value of largest size. A coupling is the size of eQVzz/h, for the isotope's tabulated quadrupole moment Q (Stone, IAEA, INDC(NDS)-0833, 2021).", "The gradients are those of the magnetic state, whose order, uneven filling of the orbitals or slight distortion can give a site a gradient or an asymmetry that the structure's symmetry forbids. Where it makes a site's atoms differ, the largest is given. An NQR line leaves out the hyperfine field of that order, which would split it.", "The remaining notes are on the crystal's structure and ground state.", "r²SCAN puts the magnetic metals Cr, Fe and Co too low in energy beside many of their compounds, so one that has been made can seem unstable, most of all where that element is among its competing phases."], "caution": "Some of these results are doubtful; see the notes after them.", "values": {"sites": {"V": {"Vzz_1e21_V_per_m2": 3.2, "asymmetry": 0.08, "Vzz_axis": "along c (towards a neighbouring V)", "isotope": "51V", "quadrupole_coupling_size_MHz": 4.03, "highest_NQR_line_MHz": 0.862}, "Cr": {"Vzz_1e21_V_per_m2": 1.16, "asymmetry": 0.78, "isotope": "53Cr", "quadrupole_coupling_size_MHz": 4.2, "highest_NQR_line_MHz": 2.3}, "Si": {"Vzz_1e21_V_per_m2": -0.74, "asymmetry": 0.67}}}, "structure": {"cell": {"a": 4.551, "c": 4.529}, "sites": [["V", "2e", 0, 0, 0.25], ["Cr", "4k", 0.2524, 0.5, 0.5], ["Si", "2c", 0, 0.5, 0]], "relaxed_in": "r²SCAN", "starting_structure": "a calculated one from the Open Quantum Materials Database"}, "ground_state": {"method": "r²SCAN", "program": "dft", "energy_above_hull_meV_per_atom": 35, "magnetic_order": "antiferromagnetic", "kind_of_order_is_decided_in_this_method": false}, "notes_on_the_results": {"notes": ["By Löwdin's projections, V's d orbitals hold 4.09 electrons, and dxy + dx²−y² − (dxz + dyz)/2 − dz² is −0.17, with z along the axis of Vzz. These counts move charge from anions to cations, so they compare only between sites with like neighbours, and to about 0.03 electron. A positive imbalance makes Vzz more positive, but uneven p orbitals, which aren't counted, often outweigh it.", "At Cr and Si, a coarser mesh of k-points may change the gradient by up to a quarter, or by 0.04 × 10²¹ V/m² where it is small.", "The remaining notes are on the crystal's structure and ground state.", "The crystal lies 35 meV per atom above another structure of this formula, one built by analogy with a form of Mn₂VSi, in space group Fm-3m.", "The magnetic order is undecided, since the lowest states are too close to rank with confidence. DFT often gives a metal weak moments that the real one lacks, so this one's may not be real."]}, "run_times": {"this_property": ["r²SCAN single point with electric field gradients, 2 runs (8 atoms, spin-polarised): 1.8 min (1,960 k-points) and 3.1 min (4,056 k-points) on 16 vCPUs (AMD EPYC).", "r²SCAN single point (8 atoms, 896 k-points, spin-polarised): 76 s on 16 vCPUs (AMD EPYC).", "Together these used 99 vCPU-minutes."]}}